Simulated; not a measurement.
{"formula": "Y2PdPt4Si3", "space_group": "P-4m2", "property": "orbital make-up of the electronic states", "method": {"name": "r²SCAN, with Löwdin's projections of the states", "program": "our DFT code", "known_error": "In our tests on 61 crystals, our DFT code and VASP agreed within 0.05 eV on a centre and 1 point on a share nine times in ten, but another choice of orbitals often changes a share by 10 to 60% of itself, and typically moves a centre by 0.1 eV, or by 0.3 for an early metal's d and 0.7 for a metal's p."}, "notes": ["Our DFT code projects the states on free atoms' orbitals, made orthogonal by Löwdin's method, and our own script averages over energy, so counts and shares are approximate.", "A shell's centre is the mean energy of the middle 80% of its filled states, over all its element's atoms, and its marks are the means around their 10% and 90% points. Its count includes its share of the bonds, so a formally empty shell has one too.", "Energies are from the Fermi level, and states are counted down to −12 eV, or −17 for Y 4d and Si 3p. A shell may have gaps between its marks, so its centre is a mean and needn't be a level. Weight in a distant band can pull a mark far out, and the centre too.", "Densities of states are of both spins, and are converged to about 5%, except beside narrow peaks and in dips. Those at the Fermi level are averaged over about 0.1 eV, so beside a steep edge they take in its tail.", "The rest of the states lies in shells that aren't named, such as most elements' outer s, or in no orbital, as between the atoms. Most metals' empty p shells aren't projected on, so their neighbours' counts and shares take in part of that weight.", "The d shell of Y is wide enough to take in part of the neighbours' states, so its weight in the filled states and at the Fermi level can be too high.", "These states are calculated without spin–orbit coupling, which would split Pt 5d."], "structure": {"cell": {"a": 4.118, "c": 10.374}, "sites": [["Y", "2g", 0, 0.5, 0.2439], ["Pd", "1a", 0, 0, 0], ["Pt", "1c", 0.5, 0.5, 0.5], ["Pt", "1d", 0, 0, 0.5], ["Pt", "2g", 0, 0.5, 0.8487], ["Si", "1b", 0.5, 0.5, 0], ["Si", "2g", 0, 0.5, 0.6283]], "relaxed_in": "r²SCAN", "starting_structure": "a calculated one from the Alexandria database"}, "values": {"filled_shells": {"Y 4d": {"electrons_per_atom": 2.0, "centre_eV": -3.03, "lower_mark_eV": -7.6, "upper_mark_eV": -0.3}, "Pd 4d": {"electrons_per_atom": 9.3, "centre_eV": -3.15, "lower_mark_eV": -5.4, "upper_mark_eV": -1.2}, "Pt 5d": {"electrons_per_atom": 9.0, "centre_eV": -4.28, "lower_mark_eV": -6.3, "upper_mark_eV": -2.0}, "Si 3p": {"electrons_per_atom": 2.9, "centre_eV": -4.28, "lower_mark_eV": -6.8, "upper_mark_eV": -0.6}}, "states_at_the_fermi_level_per_eV_per_atom": 0.5, "mean_states_per_eV_per_atom_in_ranges_from_the_fermi_level": {"−1.5 to 0 eV": 0.49, "−0.3 to 0 eV": 0.61, "0 to 0.3 eV": 0.51, "0 to 1.5 eV": 0.44}, "shares_at_the_fermi_level_percent": {"Pt 5d": 32, "Si 3p": 26, "Y 4d": 22, "Pd 4d": 7, "the rest": 13}, "states_at_the_fermi_level_per_eV_per_atom_of_its_element": {"Y 4d": 0.56, "Pd 4d": 0.33, "Pt 5d": 0.4, "Si 3p": 0.43}}, "ground_state": {"method": "r²SCAN", "program": "our DFT code", "energy_above_hull_meV_per_atom": 90, "magnetic_order": "none"}, "notes_on_the_results": {"notes": ["Within 1.5 eV of the Fermi level the density of states, per eV and atom and averaged over about 0.1 eV, is highest (0.63) at −0.20 eV. Within 1.5 eV of the Fermi level it is lowest (0.25) at +1.45 eV."]}, "run_times": {"this_property": ["Our DFT code, r²SCAN single point with density of states (10 atoms, 324 k-points, 1,792-point k-mesh for the density of states): 34 s on 16 vCPUs (Intel Xeon)."]}}